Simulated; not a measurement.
{"formula": "Sc2Ti2SbAs", "space_group": "I4mm", "property": "surface energy and work function", "of": {"face": "(1 0 1)", "terminations": ["Sc, with Ti at 0.63 Å beneath it as cut", "Sb, with Ti at 0.53 Å beneath it as cut"]}, "method": {"name": "r²SCAN on a slab", "program": "dft", "known_error": "In our r²SCAN tests on four faces of Fe and Ni, work functions were 0.25 to 1.0 eV too low, and Fe's mean surface energy matched measurement; other magnets' are untested."}, "notes": ["The slab was started in the crystal's magnetic order, and no other was tried at the face.", "The surface stress is rough: in our test on one face of a metal, it went from 0.8 to 1.9 N/m with the mesh and the thickness.", "The moments are sizes, for each element's outermost atoms, however deep those lie. Each is within a sphere whose radius is about 0.4 of its atom's shortest bond, so a change in that bond at the face changes the value by that alone.", "The slab's two sides differ, so its energy and stress are their means, and any pair of numbers is in the order of the terminations.", "The slab is bare and stoichiometric. A learned potential (PET-OMat) chose its cut and starting positions, from which r²SCAN relaxed it, with its middle held. A reconstruction may have been missed, and no other thickness was tried.", "The values leave out spin–orbit coupling.", "The remaining notes are on the crystal's structure and ground state.", "r²SCAN can give a metal moments that are too large, or that the real one lacks, and can choose the wrong order."], "caution": "Some of these results are doubtful; see the notes after them.", "structure": {"cell": {"a": 3.936, "c": 15.083}, "sites": [["Sc", "2a", 0, 0, 0], ["Sc", "2a", 0, 0, 0.3526], ["Ti", "4b", 0, 0.5, 0.1659], ["Sb", "2a", 0, 0, 0.8053], ["As", "2a", 0, 0, 0.5385]], "relaxed_in": "r²SCAN", "starting_structure": "a calculated one from the Open Quantum Materials Database", "slab": {"atoms": 48, "thickness_A": 15.2, "surface_cell": {"a": 7.87, "b": 8.04, "gamma": 75.8}}}, "values": {"mean_surface_energy_J_per_m2": 1.53, "work_function_eV": [3.61, 4.42], "mean_tensile_surface_stress_averaged_over_directions_N_per_m": 1.6, "outer_atoms_move_out_from_slab_middle_A": [{"Sc": -0.21}, {"Sb": 0.16}], "moment_within_spheres_of_topmost_atoms_μB": [{"Ti": 1.42}, {"Ti": 0.93}], "their_moment_within_spheres_in_the_crystal_μB": [{"Ti": 0.7}, {"Ti": 0.7}]}, "ground_state": {"method": "r²SCAN", "program": "dft", "energy_above_hull_meV_per_atom": 33, "magnetic_order": "antiferromagnetic"}, "notes_on_the_results": {"notes": ["Those differ slightly, which adds to the error of any difference between the runs, and can by itself fail a check.", "The cut breaks 9.8 Sc–Sb (2.87 to 2.94 Å), 6.5 Sc–As (2.84 Å), 6.5 Sc–Sc (3.56 to 3.57 Å), 6.5 Sc–Ti (3.16 to 3.46 Å), 6.5 Ti–Ti (2.74 to 2.83 Å), 3.3 Ti–As (2.75 Å) and 3.3 Ti–Sb (2.88 Å) bonds per nm², for the two new faces together.", "Another cut of this face gives 1.54 J/m², as the mean of its two sides.", "The remaining notes are on the crystal's structure and ground state.", "In its magnetic order, a distortion shifts atoms by up to 0.03 Å, which is averaged out in the structure that is given."]}, "run_times": {"this_property": ["The learned potential PET-OMat, first guess at the structure, which DFT may not use (24 atoms): 11 s on 4 vCPUs (AMD EPYC).", "The learned potential PET-OMat, screening and relaxations of candidate slabs, 3 runs (at most 96 atoms): from 75 s (1 face) to 3.4 min (10 faces) on 16 vCPUs, summing to 6.9 min.", "r²SCAN relaxation in a fixed cell, 2 runs (48 atoms, 25 k-points, spin-polarised, cell with vacuum): 2.7 min (4 steps) and 12 min (7 steps) on 16 vCPUs.", "r²SCAN single point, 7 runs (spin-polarised): from 4.2 min (48 atoms, 49 k-points, cell with vacuum) to 14 min (48 atoms, 42 k-points, cell with vacuum) on 16 vCPUs, summing to 56 min.", "r²SCAN relaxation in a fixed cell (48 atoms, 25 k-points, spin-polarised, cell with vacuum, 10 steps): 2.3 h on 16 vCPUs (Intel Xeon).", "r²SCAN relaxation in a fixed cell (48 atoms, 20 k-points, spin-polarised, cell with vacuum, 6 steps): 3.8 h on 32 vCPUs (Intel Xeon).", "r²SCAN relaxation in a fixed cell, with its SCF unconverged (48 atoms, 20 k-points, spin-polarised, cell with vacuum, 3 steps): 1.9 h on 16 vCPUs (Intel Xeon).", "r²SCAN relaxation in a fixed cell, unfinished (96 atoms, 10 k-points, spin-polarised, cell with vacuum): 5.0 h on 32 vCPUs (Intel Xeon).", "Together these used 369 vCPU-hours.", "These runs were for 5 cuts of its faces together."]}}